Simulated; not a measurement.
{"formula": "KCaPuF6", "space_group": "P-31c", "property": "relaxed structure and formation energy", "method": {"name": "r²SCAN+U (U = 1 eV on Pu)", "program": "dft", "known_error": "On 18 oxides and halides of Np and Pu in our tests, each left out of the fit of its elements' energies, it missed measured formation enthalpies by 0.04 eV per atom on average, but, partly against estimated enthalpies, it put some halides 0.05 to 0.27 too low."}, "notes": ["A learned potential took the relaxation's first steps, and DFT finished it. No distortion of lower symmetry was looked for, except any that an order of spins or orbitals brings, so the crystal may be unstable against one.", "The values with spin–orbit coupling rest on a further run, with no atom moved and the spins started along c. All the others leave it out.", "The hull is built from a list of measured and predicted phases of these elements, in the same method. Most of those were relaxed by a learned potential and then loosely by DFT, which in a few left the potential's cell as it was.", "The energies of the metals with a U, and of O₂, F₂ and Cl₂, each have a shift that is fitted to measured formation enthalpies.", "The density takes Pu's mass number as 244.", "The formation energy is relative to bcc K, fcc Ca, Pu's fitted energy and F₂'s fitted energy.", "Our list of phases has no other structure of this formula, so none was compared.", "The moments on plutonium are the spins alone, without the orbital moment, which opposes the spin and is usually as large or larger. The real moments on plutonium, and their order, may be quite different, or they may vanish. With five 5f electrons plutonium's real moment is about 1 μB at most, and with six it is zero, so a larger spin here doesn't mean a larger real moment.", "Plutonium has no stable isotope, so this crystal is radioactive.", "The formation energy isn't corrected for spin–orbit coupling.", "In our tests on NpO₂ and PuO₂, the gap in r²SCAN+U was 0.9 to 1.4 eV too narrow (against the measured gaps in McCleskey et al., J. Appl. Phys. 113, 013515, 2013).", "With spin–orbit coupling a gap in r²SCAN+U is usually too narrow, so it needn't be nearer the real one than the gap without.", "r²SCAN+U can choose the wrong magnetic order, or give one to a crystal that really has none."], "caution": "Some of these results are doubtful; see the notes after them.", "structure": {"cell": {"a": 6.266, "c": 9.975}, "sites": [["K", "2b", 0, 0, 0], ["Ca", "2c", "1/3", "2/3", 0.25], ["Pu", "2d", "2/3", "1/3", 0.25], ["F", "12i", 0.0046, 0.3674, 0.1394]], "relaxed_in": "r²SCAN+U (U = 1 eV on Pu)", "before_relaxation": {"source": "a calculated one from the Alexandria database", "space_group": "P-31c", "cell": {"a": 6.301, "c": 10.255}, "sites": [["K", "2b", 0, 0, 0], ["Ca", "2c", "1/3", "2/3", 0.25], ["Pu", "2d", "2/3", "1/3", 0.25], ["F", "12i", 0.0019, 0.3675, 0.141]]}}, "values": {"formation_energy_eV_per_atom": -3.834, "energy_above_hull_meV_per_atom": 139, "band_gap_eV": 2.16, "gap_is_direct": true, "least_direct_gap_eV": 2.16, "density_g_per_cm3": 4.28, "volume_Å3_per_atom": 18.84, "magnetic_order": "ferromagnetic", "kind_of_order_is_decided_in_this_method": false, "net_moment_μB_per_formula_unit": 5.0, "band_gap_with_spin_orbit_eV": 2.06, "dimensions_of_bonding": 3, "is_polar": false, "nearest_neighbours_Å": {"Ca–F": 2.26, "Pu–F": 2.3, "K–F": 2.68}, "neighbours": {"K": "6 F at 2.68 Å [KF₆ octahedron, angles 85 to 95°]", "Ca": "6 F at 2.26 Å [CaF₆ octahedron, angles 76 to 98°]", "Pu": "6 F at 2.30 Å [PuF₆ octahedron, angles 74 to 99°]", "F": "1 Ca at 2.26 Å, 1 Pu at 2.30 Å and 1 K at 2.68 Å"}, "shortest_distances_of_other_pairs_Å": {"Ca–Pu": 3.62}, "lowest_mixture_of_other_formulas": [{"formula": "KPuF4", "space_group": "Pnma", "share_of_atoms": 0.667, "formation_energy_eV_per_atom": -3.829, "structure_is_by_analogy": true}, {"formula": "CaF2", "space_group": "Fm-3m", "share_of_atoms": 0.333, "formation_energy_eV_per_atom": -4.259, "structure_is_from": "the Materials Project"}], "energy_above_that_mixture_meV_per_atom": 139}, "notes_on_the_results": {"notes": ["The lowest orders that were compared lie within 1 meV per magnetic atom of each other, so in this method the crystal would order only below about 10 K, if at all, unless other pairs of spins couple more strongly.", "Through its 6 F, Ca shares edges with 3 Pu. Through its 6 F, Pu shares edges with 3 Ca. That count leaves out K.", "The magnetic order is undecided, since the lowest states are too close to rank with confidence.", "An order of the f orbitals strains the crystal by up to 0.4% and shifts atoms by up to 0.02 Å, which is averaged out in the structure that is given. Before that averaging, Pu has 6 F (4 at 2.29 and 2 at 2.32 Å).", "Occupations of the f shells' natural orbitals, out of 1 for each spin, with U = 1 eV on Pu: Pu, majority 1.00, 0.99 × 4, 0.07, 0.05 and minority 0.05, 0.04, 0.03, 0.02 × 2, 0.01, 0.00. These 5f orbitals are found without spin–orbit coupling, which would mix them, so the real states are combinations of them.", "The electrons with a U may settle in several states, and this is the lowest that a search found in this cell. The orbitals with a U have less symmetry than the starting structure, and the atoms were free to follow.", "The band gap is direct, at a point near k = (0.17, 0, 0). Both edges of the gap belong to the majority spin. The valence bands are as high at M, to within 0.01 eV. Here k is in the reciprocal axes of the conventional cell."]}, "run_times": {"relaxation_and_ground_state": ["The learned potential PET-OMat, first guess at the structure, which DFT may not use (18 atoms): 11 s on 4 vCPUs (AMD EPYC).", "r²SCAN+U single point, 16 runs (spin-polarised): from 14 s (18 atoms, 16 k-points, light settings) to 3.5 min (18 atoms, 48 k-points) on 4 vCPUs (AMD EPYC), summing to 14 min.", "r²SCAN+U single point, 6 runs (36 atoms, spin-polarised, light settings): from 12 s (8 k-points) to 30 s (12 k-points) on 16 vCPUs, summing to 2.0 min.", "r²SCAN+U search for the lowest filling of the orbitals, 3 runs (18 atoms, 12 k-points, spin-polarised, light settings): 16 s to 2.8 min each on 4 vCPUs (AMD EPYC), summing to 5.2 min.", "r²SCAN+U relaxation, 5 runs (18 atoms, spin-polarised): from 51 s (30 k-points, 7 steps) to 2.5 min (30 k-points, 9 steps) on 16 vCPUs, summing to 8.3 min.", "r²SCAN+U single point with band energies, 3 runs (18 atoms, spin-polarised): from 29 s (16 k-points, bands at 18 k-points) to 32 s (120 k-points, bands at 71 k-points) on 16 vCPUs, summing to 91 s.", "r²SCAN+U+SOC single point with band energies, 2 runs (18 atoms, 16 k-points): 91 s (bands at 18 k-points) and 9.6 min (with a search for the band edges over many further k-points) on 16 vCPUs (AMD EPYC).", "Together these used 7.4 vCPU-hours."]}}